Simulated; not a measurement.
{"formula": "KPb2CeSe4", "space_group": "P2/m", "property": "refractive index and optical absorption", "method": {"name": "r²SCAN+rVV10 by independent particles, moved to HSE06's gap, without excitons, local fields, phonons or spin–orbit coupling", "program": "dft", "known_error": "In our test on PbTe, whose gap spin–orbit coupling nearly closes, this method falsely made it a solar cell of 28% efficiency."}, "notes": ["In a magnet one shift for all transitions is crude, and those within an ion's own shell, which colour many such crystals, are missing. With Pb, spin–orbit coupling could lower the edge by anything from almost nothing to about 1.2 eV, and no value from this spectrum is corrected for that. If p, d or f levels of Pb form a band edge, spin–orbit coupling mixes them, which can brighten a weak or forbidden transition, though not one that parity forbids, and can shrink the spread between polarisations. r²SCAN+rVV10 misplaces the f levels of Ce, so the transitions from or to them are unreliable.", "Spin–orbit coupling, which is left out, splits a partly filled f shell, and may change the gap and this spectrum markedly.", "The onsets share the error of HSE06's gap. We have no test on such magnets, and in our tests on 44 magnetic insulators of 3d metals HSE06 missed the measured gap by 0.7 eV on average.", "The remaining notes are on the crystal's structure and ground state.", "r²SCAN leaves the 4f electron of trivalent Ce at the Fermi level, which can make an insulator a metal. A partly filled 4f shell has several states in r²SCAN, and a calculation can end in one that is up to 0.1 eV per atom above the lowest.", "The ground state's two gaps alone don't show whether spin–orbit coupling has inverted the bands.", "With spin–orbit coupling a gap in r²SCAN+rVV10 is usually too narrow, unless the bands are inverted, so it needn't be nearer the real one than the gap without.", "r²SCAN+rVV10 can choose the wrong magnetic order, or give one to a crystal that really has none."], "caution": "Some of these results are doubtful; see the notes after them.", "structure": {"cell": {"a": 7.571, "b": 4.364, "c": 7.557, "beta": 108.56}, "sites": [["K", "1a", 0, 0, 0], ["Pb", "1e", 0.5, 0.5, 0], ["Pb", "1g", 0.5, 0, 0.5], ["Ce", "1f", 0, 0.5, 0.5], ["Se", "2m", 0.2435, 0, 0.7356], ["Se", "2n", 0.2521, 0.5, 0.2685]], "relaxed_in": "r²SCAN+rVV10", "starting_structure": "a calculated one from the Alexandria database"}, "values": {"refractive_index_at_long_wavelengths": 2.74, "electronic_permittivity": 7.5, "refractive_index_at_589_nm": 3.0, "refractive_index_at_589_nm_by_polarisation": {"at 49° from c": 2.92, "along b": 2.97, "at 31° from a": 3.1}, "birefringence_at_long_wavelengths": 0.125, "birefringence_at_589_nm": 0.174, "abbe_number": null, "onset_of_direct_absorption_at_1_per_μm_eV": 2.49, "onset_above_band_gap_eV": 0.66, "onset_of_direct_absorption_at_10_per_μm_eV": 3.3, "direct_absorption_at_589_nm_per_μm": 0.012, "efficiency_of_an_ideal_solar_cell_0.5_μm_thick_by_direct_absorption_percent": 9.0}, "ground_state": {"method": "r²SCAN+rVV10", "program": "dft", "energy_above_hull_meV_per_atom": 62, "magnetic_order": "antiferromagnetic", "kind_of_order_is_decided_in_this_method": false}, "notes_on_the_results": {"notes": ["Spin–orbit coupling takes much of r²SCAN+rVV10's gap, so this spectrum, which lacks it, may be far from the real one.", "Every transition is moved up by 0.83 eV, which makes the least direct gap 1.83 eV, as in HSE06. That is also its band gap.", "The transition across r²SCAN+rVV10's least direct gap is forbidden or nearly so: its Kane energy 2|p|²/m is under 0.01 eV. The first transition at that point whose mean Kane energy is 1 eV or more lies 2.31 eV higher.", "Direct absorption that is under 1 per μm, but can still matter in a thick piece, begins at the least direct gap of 1.83 eV.", "Some polarisation reaches 1 per μm at 2.47 eV, and at 2.57 eV all of them do, a spread of 0.10 eV. The first polarisation lies nearly perpendicular to the ab plane and the last at 4° from a, 84° apart.", "Up to 9 eV, the mean ε₂, smoothed by 0.1 eV, has a peak of 17 at 4.6 eV.", "Light of 589 nm lies above the direct gap, so the index there is the real part of a complex one, which we haven't tested and which can change fast with the wavelength. The mean index rises by 0.2494 from 656 to 486 nm, for an Abbe number of 8.0, which doesn't count, since the crystal absorbs at or near those wavelengths.", "Sunlight (AM1.5G) offers 19.0 mA/cm² above the band gap of 1.83 eV, of which a film 500 nm thick on a mirror, with no reflection at its front, absorbs 6.5. With only the radiative loss of a perfect absorber with that gap, a film's efficiency would be 9.0%.", "The remaining notes are on the crystal's structure and ground state.", "The magnetic order is undecided, since the states that were compared may fill their orbitals differently.", "Beside the open 4f shell of trivalent Ce, the gap in r²SCAN+rVV10 usually opens at the 4f levels, and one of this size was typically a third of HSE06's in our tests."]}, "run_times": {"this_property": ["HSE06 single point with band energies, with its SCF unconverged, 3 runs (16 atoms, 16 k-points, bands at 5 k-points, spin-polarised): 3.2 to 4.1 min each on 16 vCPUs (Intel Xeon), summing to 11 min.", "PBEsol+U single point, 2 runs (16 atoms, 9 k-points, spin-polarised): 24 s to 4.2 min each on 4 vCPUs (Intel Xeon).", "PBEsol+U search for the lowest filling of the orbitals (16 atoms, 9 k-points, spin-polarised, light settings): 95 s on 4 vCPUs (Intel Xeon).", "HSE06 single point with band energies (16 atoms, 16 k-points, bands at 5 k-points, spin-polarised): 8.1 min on 16 vCPUs (Intel Xeon).", "r²SCAN+rVV10 single point with independent-particle optics, 2 runs (16 atoms, 75 k-points, spin-polarised): 96 s (1 k-point for the optics, 50 empty bands) and 37 min (108 empty bands, k·p interpolation between the k-points) on 16 vCPUs (Intel Xeon).", "Together these used 16 vCPU-hours."]}}